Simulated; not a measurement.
{"formula": "CuSe", "space_group": "P6_3/mmc", "property": "relaxed structure and ground state", "method": {"name": "rev-vdW-DF2", "program": "VASP 6.6.1", "in_general": "The crystal is relaxed with density functional theory in VASP, a plane-wave PAW code, using rev-vdW-DF2, a nonlocal van der Waals functional, with spin. DFT starts from a learned potential's guess (PET-MAD or PET-OMat) where that lies near the starting structure, and from the starting structure too where the guess goes far. A few collinear magnetic orders are tried wherever a moment survives, and the relaxation keeps the starting symmetry unless such an order lowers it. All this is at 0 K, for perfectly ordered crystals, without zero-point energy, spin–orbit coupling or a Hubbard U. VASP gives the energies, forces and stresses, and our own optimiser moves the atoms and the cell, with the stress corrected for the finite cutoff."}, "values": {"volume_Å3_per_atom": 20.21, "density_g_per_cm3": 5.85, "formation_energy_eV_per_atom": -0.11, "band_gap_eV": 0.0, "magnetic_order": "none"}, "structure": {"cell": {"a": 4.012, "c": 17.401}, "sites": [["Cu", "2c", "1/3", "2/3", 0.25], ["Cu", "4f", "1/3", "2/3", 0.6076], ["Se", "2d", "1/3", "2/3", 0.75], ["Se", "4e", 0, 0, 0.0699]], "relaxed_in": "rev-vdW-DF2", "starting_structure": "a calculated one from the Materials Project", "before_relaxation": {"space_group": "P6_3/mmc", "cell": {"a": 4.021, "c": 17.485}, "sites": [["Cu", "2c", "1/3", "2/3", 0.25], ["Cu", "4f", "1/3", "2/3", 0.6077], ["Se", "2d", "1/3", "2/3", 0.75], ["Se", "4e", 0, 0, 0.0695]]}}, "notes_on_the_results": {"notes": ["Relaxed CuSe: space group P6_3/mmc, 12 atoms in the primitive cell, 20.21 Å³ per atom, 5.85 g/cm³", "Neighbours: Cu1 has 3 Se at 2.32 Å [CuSe₃ trigonal plane]. Cu2 has 4 Se (3 at 2.41 and 1 at 2.48 Å) [CuSe₄ tetrahedron, angles 106 to 113°]. Se1 has 5 Cu (3 at 2.32 and 2 at 2.48 Å). Se2 has 3 Cu at 2.41 Å and 1 Se at 2.43 Å. The shortest Cu–Cu distance is 3.39 Å.", "Formation energy: −0.110 eV per atom, from fcc Cu (space group Fm-3m) and trigonal Se (space group P3_121).", "Magnetism: no moments. No lower state came from starting with parallel spins.", "Band gap (rev-vdW-DF2): none, so it is a metal. The density of states at the Fermi level, averaged over about 0.1 eV, is 0.31 per eV per atom."]}, "run_times": {"this_calculation": ["VASP, rev-vdW-DF2 single point, 4 runs (12 atoms): from 53 s (50 k-points, spin-polarised, light settings) to 6.2 min (128 k-points, spin-polarised, light settings) on 16 vCPUs, summing to 9.9 min.", "The learned potential PET-OMat, finite-difference Hessian to precondition DFT's relaxation, 2 runs (12 atoms): 8 to 11 s each on 4 vCPUs.", "VASP, rev-vdW-DF2 relaxation, 2 runs (12 atoms, 3 steps): 3.5 min (128 k-points) and 4.0 min (300 k-points) on 16 vCPUs (AMD EPYC).", "VASP, rev-vdW-DF2 single point with band energies (12 atoms, 300 k-points, bands at 66 k-points): 2.0 min on 16 vCPUs (AMD EPYC).", "Together these used 5.2 vCPU-hours."]}}